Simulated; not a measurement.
{"formula": "Ba2MgWO6", "space_group": "Fm-3m", "property": "effective masses", "method": {"name": "r²SCAN without spin–orbit coupling or phonons, as the bare bands' conductivity masses, averaged over each edge's carriers at 300 K", "program": "The DFT code and BoltzTraP2 26.3.1", "known_error": "In our tests against HSE06 with spin–orbit coupling, r²SCAN's mean masses were 8% off for the electrons of 12 semiconductors and 13% off for the holes of nine, which were mostly too light."}, "notes": ["The distance to the next band is the least at one k-point, among the states within 0.1 eV of the edge.", "The remaining notes are on the crystal's structure and ground state.", "In a wide-gap oxide of Ti, V, Nb, Ta, Mo or W, the gap in r²SCAN is typically 0 to 15% below the measured edge of absorption, by our tests."], "structure": {"cell": {"a": 8.113}, "sites": [["Ba", "8c", 0.25, 0.25, 0.25], ["Mg", "4a", 0, 0, 0], ["W", "4b", 0.5, 0.5, 0.5], ["O", "24e", 0.262, 0, 0]], "relaxed_in": "r²SCAN", "starting_structure": "a measured one from the Crystallography Open Database"}, "values": {"electron_mass_mₑ": 1.2, "electron_density_of_states_mass_mₑ": 3.0, "effective_density_of_conduction_states_at_300_K_per_cm3": 1.3e+20, "conduction_bottom_at": "X", "distance_to_the_next_conduction_band_eV": 0.73, "hole_mass_mₑ": 2.3, "hole_density_of_states_mass_mₑ": 7.5, "effective_density_of_valence_states_at_300_K_per_cm3": 5.2e+20, "valence_top_at": "Γ", "distance_to_the_next_valence_band_eV": 0.0}, "ground_state": {"method": "r²SCAN", "program": "dft", "energy_above_hull_meV_per_atom": 0, "magnetic_order": "none"}, "notes_on_the_results": {"notes": ["Three bands meet at the valence top."]}, "run_times": {"this_property": ["r²SCAN single point with band energies, 4 runs (10 atoms, 4×4×4 k-mesh): from 3 s (bands at 20 k-points) to 14 s (bands at 148 k-points) on 4 vCPUs, summing to 30 s.", "r²SCAN single point with band energies, 2 runs (10 atoms, 4×4×4 k-mesh, bands at 320 k-points): 6 to 11 s each on 16 vCPUs.", "BoltzTraP2, band interpolation and Boltzmann transport (10 atoms, 9 bands, 251 irreducible k-points): 8 s on 4 vCPUs (AMD EPYC).", "Together these used 7.1 vCPU-minutes."]}}